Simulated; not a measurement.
{"formula": "Sr4Mg3Ir2", "space_group": "C2/m", "property": "optical response and colour of a metal", "method": {"name": "r²SCAN", "program": "dft", "known_error": "In our tests on 21 metals, its reflectance near 633 nm missed the measured one by 4 percentage points in the median, but by 19 to 28 in copper, TiN and AuAl₂, and in an earlier test by 38 in VN."}, "notes": ["The spectrum is that of independent particles, without local fields or spin–orbit coupling. The free electrons' damping isn't calculated, but taken as 0.1 eV. The transitions between bands are smeared by 0.1 eV, and their lifetimes, which would smooth peaks and dips, are left out.", "A reflectance is a flat surface's at normal incidence, and the colour is that of its mirror reflection in daylight. They and ε are means over polarisations. The film is free-standing and has that mean ε, and the sunlight is AM1.5G. The sphere is far smaller than the wavelength, and a value for a range is a mean over photon energy. The dip is the lowest clear local minimum from 390 to 750 nm, and its place is only rough.", "The lowest plasmon is taken as the first energy at which ε₁ rises through zero with an ε₂ under 2, or under 5 if that zero is sharp. The strongest peak of energy loss can lie far higher. Over 8 eV ε₁ often grazes zero, so the plasmon can be many eV wide, and another zero could have counted. Its energy hasn't been tested against measurement."], "values": {"unscreened_plasma_energy_of_free_electrons_eV": 2.59, "least_unscreened_plasma_energy_over_polarisations_eV": 2.23, "polarisation_of_plasmon_and_onset": "in the direction in which the crystal conducts best", "lowest_plasmon_eV": 8.09, "interband_onset_eV": null, "reflectance_percent": {"450 nm": 43, "550 nm": 46, "633 nm": 54, "650 nm": 55}, "permittivity_at_633_nm": {"ε1": -4.7, "ε2": 10}, "dip_in_reflectance": {"wavelength_nm": 420, "reflectance_percent": 40}, "interband_ε2": {"0.5 eV": 61, "0.75 eV": 39, "1 eV": 25, "1.25 eV": 20, "1.5 eV": 18, "2 eV": 9.9, "3 eV": 7.6, "5 eV": 3.1}, "plasmonic_quality_−ε1/ε2_at_633_nm": 0.45, "colour_CIELAB": {"L*": 74, "a*": 3, "b*": 5, "C*": 6}, "sunlight_absorbed_by_an_opaque_piece_percent": 44, "daylight_through_a_10_nm_film_percent": 43, "width_of_hyperbolic_range_eV": 0.0, "absorption_of_a_small_sphere_in_water_um2_per_um3": {"400 to 700 nm": 28, "700 to 1350 nm": 7.5}, "mean_interband_ε2_from_800_to_2500_nm": 30}, "structure": {"cell": {"a": 16.94, "b": 4.278, "c": 7.953, "beta": 109.77}, "sites": [["Sr", "4i", 0.2274, 0, 0.1717], ["Sr", "4i", 0.4241, 0, 0.6524], ["Mg", "2a", 0, 0, 0], ["Mg", "4i", 0.0944, 0, 0.7479], ["Ir", "4i", 0.4037, 0, 0.0512]], "relaxed_in": "r²SCAN", "starting_structure": "a calculated one from the Alexandria database"}, "ground_state": {"method": "r²SCAN", "program": "dft", "energy_above_hull_meV_per_atom": 58, "magnetic_order": "none"}, "notes_on_the_results": {"notes": ["The free electrons' plasma energy is 2.59 eV (2.8 at 8° from c, 2.7 along b and 2.2 nearly perpendicular to the bc plane). The plasmon is given for light polarised in the direction in which the crystal conducts best. That polarisation's ε₁ first rises through zero at 2.50 eV, but with an ε₂ of 7.6 that is too damped to count as a plasmon. The lowest zero that is sharp, or has little loss, is the plasmon at 8.09 eV.", "For light polarised in the direction in which the crystal conducts best, the ε₂ of the transitions between bands is already over 1 at 0.3 eV, the lowest energy that is looked at, so no onset is given. A clear window, in which it stays under 1 just above the plasmon, is looked for only where the plasmon lies under 5 eV.", "At 633 nm, by axis, ε is −8.0 + 12i along b, −3.6 + 11i at 3° from a and −2.7 + 8.1i nearly perpendicular to the ab plane. Depending on the polarisation, the reflectance runs from 47 to 62%, a contrast of 15 points.", "The absorption of a small sphere of it in water has no strong, clear peak between 0.5 and 5 eV, but rises to 130 μm² per μm³ by 5 eV. The sphere's plasmon needs ε₁ near −3.5 and a small ε₂.", "From 2.33 eV to 3.52 eV, ε₁ is negative for one polarisation and positive for another, and that is the widest of several such stretches. But to count as hyperbolic it has to be larger in size than ε₂ in both, and no such range is 0.05 eV wide. Within that stretch it comes nearest at 3.00 eV, where ε is −2.5 + 7.5i along b and 1.8 + 7.2i at 33° from c."]}, "run_times": {"this_property": ["r²SCAN single point with independent-particle optics (9 atoms, 240 k-points, 120-point k-mesh for the optics, 157 bands, k·p interpolation between the k-points): 1.9 min on 4 vCPUs (AMD EPYC)."]}}